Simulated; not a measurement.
{"formula": "HgO2", "space_group": "C2/m", "property": "electric field gradients and quadrupole couplings", "method": {"name": "r²SCAN+rVV10", "program": "dft", "known_error": "These runs use's own PAW data, which differ from the ground state's."}, "notes": ["The gradients are for atoms at rest. Vzz is the tensor's principal value of largest size. A coupling is the size of eQVzz/h, for the isotope's tabulated quadrupole moment Q (Stone, IAEA, INDC(NDS)-0833, 2021).", "Spin–orbit coupling is left out, which can move the gradients at and beside Hg. In our tests it moved some heavy elements' by next to nothing, and Bi's in Bi₂Se₃ by over half.", "We haven't compared a gradient at Hg with measurement, so the known error doesn't cover it.", "The remaining notes are on the crystal's structure and ground state.", "A real form can lie above another if it is made at high pressure or temperature. DFT can also misrank two forms, as r²SCAN puts rutile above anatase, and hcp Co above bcc."], "caution": "The crystal's structure or ground state is in some doubt; see the notes after the results.", "structure": {"cell": {"a": 4.685, "b": 4.915, "c": 4.093, "beta": 115.03}, "sites": [["Hg", "2a", 0, 0, 0], ["O", "4i", 0.4796, 0, 0.313]], "relaxed_in": "r²SCAN+rVV10", "starting_structure": "a measured one from the Crystallography Open Database"}, "values": {"sites": {"Hg": {"Vzz_1e21_V_per_m2": -51.3, "asymmetry": 0.7, "Vzz_axis": "towards a neighbouring O", "isotope": "201Hg", "quadrupole_coupling_size_MHz": 480, "highest_NQR_line_MHz": 259}, "O": {"Vzz_1e21_V_per_m2": 26.2, "asymmetry": 0.68, "isotope": "17O", "quadrupole_coupling_size_MHz": 16.2, "highest_NQR_line_MHz": 4.52}}}, "ground_state": {"method": "r²SCAN+rVV10", "program": "dft", "energy_above_hull_meV_per_atom": 320, "magnetic_order": "none"}, "notes_on_the_results": {"notes": ["The remaining notes are on the crystal's structure and ground state.", "The crystal's relaxation moved far from the starting structure.", "Its cell's c ends 16% longer than in the measured structure from which it began, which is beyond the usual error.", "Another structure of this formula, a measured one (COD 1539442) in space group Pbca, lies 18 meV per atom below the crystal.", "At its size, the gap in r²SCAN+rVV10 is typically 20 to 40% too narrow, by our tests, and can be under half the real one."]}, "run_times": {"this_property": ["r²SCAN+rVV10 single point with electric field gradients (3 atoms, 896 k-points): 19 s on 4 vCPUs (Intel Xeon)."]}}